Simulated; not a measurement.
{"formula": "Mn3Si2Te6", "space_group": "P-31c", "property": "refractive index and optical absorption", "method": {"name": "r²SCAN+rVV10 by independent particles, moved to HSE06's gap, without excitons, local fields, phonons or spin–orbit coupling", "program": "dft", "known_error": "We have no test on magnets, and in our tests on 54 other crystals with direct gaps over 1.2 eV, it missed the refractive index measured below the gap by 3% on average."}, "notes": ["In a magnet one shift for all transitions is crude, and those within an ion's own shell, which colour many such crystals, are missing. If p, d or f levels of Te form a band edge, spin–orbit coupling mixes them, which can brighten a weak or forbidden transition, though not one that parity forbids, and can shrink the spread between polarisations.", "The onsets share the error of HSE06's gap. In our tests on eight chalcogenides of divalent manganese, HSE06 missed the measured gap by 0.3 eV on average, and was about 1 eV too narrow in the one oxide.", "Coordinates of k are in the reciprocal axes of the conventional cell.", "The remaining notes are on the crystal's structure and ground state.", "Without a U, the gap in r²SCAN+rVV10 of a compound with moments on an open d shell can be several times too narrow.", "With spin–orbit coupling a gap in r²SCAN+rVV10 is usually too narrow, so it needn't be nearer the real one than the gap without.", "r²SCAN+rVV10 can choose the wrong magnetic order, or give one to a crystal that really has none."], "caution": "Some of these results are doubtful; see the notes after them.", "structure": {"cell": {"a": 7.026, "c": 14.075}, "sites": [["Mn", "2c", "1/3", "2/3", 0.25], ["Mn", "4f", "1/3", "2/3", 0.0018], ["Si", "4e", 0, 0, 0.0824], ["Te", "12i", 0.0024, 0.347, 0.6281]], "relaxed_in": "r²SCAN+rVV10", "starting_structure": "a calculated one from the Open Quantum Materials Database"}, "values": {"refractive_index_at_long_wavelengths": 3.14, "electronic_permittivity": 9.84, "refractive_index_at_589_nm": 3.9, "refractive_index_at_589_nm_by_polarisation": {"across c": 4.04, "along c": 3.61}, "birefringence_at_long_wavelengths": 0.263, "birefringence_at_589_nm": 0.429, "abbe_number": null, "onset_of_direct_absorption_at_1_per_μm_eV": 1.94, "onset_above_band_gap_eV": 0.72, "onset_of_direct_absorption_at_10_per_μm_eV": 2.32, "direct_absorption_at_589_nm_per_μm": 4.5, "efficiency_of_an_ideal_solar_cell_0.5_μm_thick_by_direct_absorption_percent": 14.8}, "ground_state": {"method": "r²SCAN+rVV10", "program": "dft", "energy_above_hull_meV_per_atom": 3, "magnetic_order": "ferrimagnetic"}, "notes_on_the_results": {"notes": ["Every transition is moved up by 0.62 eV, which makes the least direct gap 1.61 eV, as in HSE06. The band gap in HSE06 is 1.22 eV, and without a phonon or the flip of a spin nothing is absorbed between the two.", "The transition across r²SCAN+rVV10's least direct gap, at a point near k = (0.33, 0.33, 0.33), is weak: its Kane energy 2|p|²/m is 0.11 eV, as a mean over polarisations (0.00 across c and 0.33 along c). The first transition at that point whose mean Kane energy is 1 eV or more lies 0.98 eV higher.", "Direct absorption that is under 1 per μm, but can still matter in a thick piece, begins at the least direct gap of 1.61 eV.", "Some polarisation reaches 1 per μm at 1.92 eV, and at 2.04 eV all of them do, a spread of 0.12 eV. By axis, it is first reached at 1.92 eV across c and 2.04 eV along c.", "Up to 9 eV, the mean ε₂, smoothed, has a peak of 13 at 4.4 eV.", "Light of 589 nm lies above the direct gap, so the index there is the real part of a complex one, which we haven't tested and which can change fast with the wavelength. The mean index rises by 0.3263 from 656 to 486 nm, for an Abbe number of 8.9, which doesn't count, since the crystal absorbs at or near those wavelengths.", "Sunlight (AM1.5G) offers 39.0 mA/cm² above the band gap of 1.22 eV, of which a film 500 nm thick on a mirror, with no reflection at its front, absorbs 17.8 by direct transitions. With only the radiative loss of a perfect absorber with that gap, a film's efficiency would be 14.8%.", "Spin–orbit coupling, which is left out, narrows the band gap by an estimated 0.19 eV, and may move the onsets by as much. The absorption at 589 nm could then be much stronger.", "The remaining notes are on the crystal's structure and ground state.", "In rougher runs, whose k-points may differ, another magnetic order has nearly the lowest one's energy, and a gap in r²SCAN+rVV10 that is about 0.4 eV wider.", "The ground state's band edges weren't searched for again with spin–orbit coupling, so its gap with that may be too wide."]}, "run_times": {"this_property": ["HSE06 single point with band energies (22 atoms, 18 k-points, bands at 5 k-points, spin-polarised): 78 s on 32 vCPUs (AMD EPYC).", "r²SCAN+rVV10 single point with independent-particle optics, 2 runs (22 atoms, 108 k-points, spin-polarised): 96 s (1 k-point for the optics, 64 empty bands) and 38 min (138 empty bands) on 16 vCPUs (AMD EPYC).", "Together these used 11 vCPU-hours."]}}